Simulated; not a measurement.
{"formula": "Nb2PS10", "space_group": "P2_12_12", "property": "vacancy", "of": {"defect": "P vacancy", "ends_as": "S on P's site beside a vacancy of S", "charge": 0}, "method": {"name": "r²SCAN+rVV10 supercell, relaxed in a fixed cell", "program": "dft", "known_error": "In 25 pure metals the vacancy's energy was 0.3 eV from the measured one on average and up to 1.1 eV off, and five vacancies other than O's in compounds with a gap were 0.2 to 1.1 eV too low; no alloy or metallic compound was checked, and of magnetic compounds only two oxides, whose O vacancies were 0.3 and 0.9 eV too high."}, "notes": ["It is in a supercell of 104 atoms that repeats every 14.4 Å.", "In the compound the chemical potential of P is at most its element's, and wherever it is lower, the vacancy costs less by as much.", "Only the neutral defect was calculated, though in a crystal with a gap a charged one may cost less.", "The remaining notes are on the crystal's structure and ground state.", "The gap in r²SCAN+rVV10 is typically 20 to 30% too narrow, by our tests."], "structure": {"cell": {"a": 12.991, "b": 13.84, "c": 7.195}, "sites": [["Nb", "4c", 0.0827, 0.2457, 0.4394], ["Nb", "4c", 0.2093, 0.748, 0.4314], ["P", "4c", 0.0571, 0.6539, 0.1226], ["S", "4c", 0.0601, 0.6187, 0.3997], ["S", "4c", 0.0663, 0.8128, 0.6464], ["S", "4c", 0.0655, 0.8765, 0.3901], ["S", "4c", 0.0716, 0.5327, 0.9455], ["S", "4c", 0.0736, 0.2718, 0.0804], ["S", "4c", 0.1508, 0.357, 0.6815], ["S", "4c", 0.1704, 0.1074, 0.596], ["S", "4c", 0.1902, 0.7238, 0.0713], ["S", "4c", 0.2001, 0.3869, 0.4196], ["S", "4c", 0.2211, 0.1325, 0.3328]], "relaxed_in": "r²SCAN+rVV10", "starting_structure": "a measured one from the Crystallography Open Database"}, "values": {"formation_energy_with_its_atom_put_in_its_element_eV": 2.35, "the_same_with_no_atom_moved_eV": 5.88, "element_as": "black P (space group Cmce; measured enthalpies usually start from red P or else from white P, which lies higher)", "change_of_net_moment_muB": 1.0}, "ground_state": {"method": "r²SCAN+rVV10", "program": "dft", "energy_above_hull_meV_per_atom": 0, "magnetic_order": "none"}, "notes_on_the_results": {"notes": ["Relaxing moves the nearest atoms: 4 S by between 1.70 Å inwards and 0.20 Å outwards. One S atom moves into the empty site and leaves its own, so the defect is an antisite beside a vacancy of S. The distances that shorten by 0.4 Å or more, to under 3.6 Å, are 1 S–S from 3.19 to 2.06 Å, 2 S–S from 3.46 to 2.08 Å, 1 Nb–S from 4.93 to 3.41 Å and 1 Nb–S from 5.10 to 3.42 Å.", "The crystal's gap in r²SCAN+rVV10 is 1.65 eV, and the vacancy leaves 1.0 empty states about 0.3 eV above the valence band. Further empty levels lie down to about 0.2 eV under the conduction band.", "A learned potential (PET-OMat) gave DFT its first guess. It also pushed the atoms around this vacancy to look for other minima, and the lowest that it reached in that way led DFT to the form that counts. Such a search can miss a still lower one. Ten further starting structures for DFT had a new bond or two between the vacancy's anions, or one anion moved into the empty site. Those gave no clearly lower form. Also relaxed: the same site from the undistorted crystal, 0.53 eV higher (its largest move is S's 1.27 Å and its shortest new contact is S–S at 2.07 Å); the same site from its first guess, 0.62 eV higher (its largest move is S's 0.97 Å and its shortest new contact is S–S at 2.04 Å); the same site from a starting structure with bonded anions, 0.78 eV higher (its largest move is S's 1.05 Å and its shortest new contact is S–S at 2.01 Å); the same site from a starting structure with an anion in the empty site, 0.84 eV higher; the same site from a starting structure with bonded anions, 1.23 eV higher."]}, "run_times": {"this_property": ["The learned potential PET-OMat, relaxations of a supercell with a vacancy (103 atoms, 1 defect position): 1.8 min on 16 vCPUs (AMD EPYC).", "r²SCAN+rVV10 relaxation in a fixed cell, 27 runs (3 k-points): from 48 s (104 atoms, 7 steps) to 3.4 min (103 atoms, spin-polarised, 15 steps) on 16 vCPUs (AMD EPYC), summing to 44 min.", "r²SCAN+rVV10 single point, 29 runs: from 19 s (52 atoms, 16 k-points) to 95 s (103 atoms, 2×2×2 k-mesh, spin-polarised) on 16 vCPUs (AMD EPYC), summing to 23 min.", "r²SCAN+rVV10 single point (52 atoms, 6 k-points): 19 s on 4 vCPUs (AMD EPYC).", "Together these used 18 vCPU-hours.", "Its runs, timed or not, include those on the perfect crystal, but not any shared ones behind its element's energy."]}}